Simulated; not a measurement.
{"formula": "LiMnV(PO4)3", "space_group": "P-1", "property": "magnetic ground state among collinear orders", "method": {"name": "r²SCAN+U (U = 1.7 eV on Mn and 1 eV on V)", "program": "dft", "known_error": "On oxides and halides with a U in our tests, it told rightly whether a magnet has a net moment or is an antiferromagnet in 158 of 184, missed measured ordered moments by 0.3 μB on average, and gave an order to 10 of 11 that really have none. Its competing phases and elements may have used any of our builds. Put on one zero, their energies agreed within 0.13 meV per atom in nine of ten, but about one magnetic run in fifty ended in another state."}, "notes": ["The moments are spins alone, and a site's is that within a sphere whose radius is about 0.4 of its atom's shortest bond.", "A label such as O11 counts that element's sites, in the structure's order.", "In our tests on oxides, the gap in r²SCAN with a U missed measured ones by 0.5 eV on average, and was about as often too wide as too narrow."], "caution": "Some of these results are doubtful; see the notes after them.", "structure": {"cell": {"a": 8.328, "b": 8.445, "c": 8.493, "alpha": 89.49, "beta": 61.62, "gamma": 60.7}, "sites": [["Li", "2i", 0.0405, 0.1679, 0.4345], ["Mn", "2i", 0.2767, 0.8539, 0.0731], ["V", "2i", 0.2815, 0.3568, 0.5775], ["P", "2i", 0.2021, 0.5477, 0.258], ["P", "2i", 0.2236, 0.7363, 0.754], ["P", "2i", 0.4857, 0.9837, 0.2545], ["O", "2i", 0.0008, 0.5654, 0.2655], ["O", "2i", 0.0459, 0.8717, 0.7241], ["O", "2i", 0.1632, 0.7457, 0.2651], ["O", "2i", 0.1707, 0.5338, 0.452], ["O", "2i", 0.1673, 0.7876, 0.9518], ["O", "2i", 0.2644, 0.5338, 0.7133], ["O", "2i", 0.3074, 0.1731, 0.4127], ["O", "2i", 0.3483, 0.9278, 0.2313], ["O", "2i", 0.348, 0.0056, 0.9178], ["O", "2i", 0.3832, 0.1707, 0.677], ["O", "2i", 0.406, 0.3866, 0.0946], ["O", "2i", 0.4386, 0.7188, 0.6128]], "relaxed_in": "r²SCAN+U (U = 1.7 eV on Mn and 1 eV on V)", "starting_structure": "a calculated one from the Alexandria database"}, "values": {"magnetic_order": "antiferromagnetic", "kind_of_order_is_decided_in_this_method": true, "net_moment_μB_per_formula_unit": 0.0, "site_moments_μB": {"Mn": [3.33, -3.33], "O11": [0.04, -0.04]}, "list_of_orders": [{"order": "the ground state's order (spins opposed in none of the Mn–Mn pairs at 4.81 Å, all at 5.01 Å, all at 5.10 Å and all at 6.11 Å)", "energy_meV_per_magnetic_atom": -0.9}, {"order": "spins opposed in none of the Mn–Mn pairs at 4.81 Å, all at 5.01 Å, all at 5.10 Å and none at 6.11 Å", "energy_meV_per_magnetic_atom": -0.7}, {"order": "spins opposed in none of the Mn–Mn pairs at 4.81 Å, all at 5.01 Å, none at 5.10 Å and all at 6.11 Å", "energy_meV_per_magnetic_atom": -0.5}, {"order": "spins opposed in none of the Mn–Mn pairs at 4.81 Å, all at 5.01 Å, none at 5.10 Å and none at 6.11 Å", "energy_meV_per_magnetic_atom": -0.3}, {"order": "spins opposed in all of the Mn–Mn pairs at 4.81 Å, all at 5.01 Å, all at 5.10 Å and all at 6.11 Å", "energy_meV_per_magnetic_atom": -0.2}, {"order": "parallel spins", "energy_meV_per_magnetic_atom": 0}]}, "ground_state": {"method": "r²SCAN+U", "program": "dft", "energy_above_hull_meV_per_atom": 44}, "notes_on_the_results": {"notes": ["By their coarse meshes of k-points, the list's energies can be several meV off.", "The lowest orders that were compared lie within 1 meV per magnetic atom of each other, so in this method the crystal would order only below about 10 K, if at all, unless other pairs of spins couple more strongly.", "Spins are parallel out to 4.81 Å, and opposed in all of the Mn–Mn pairs at 5.01 Å and in all at 5.10 Å. The spins form (101) layers 2.0 to 4.8 Å apart, two up and two down.", "This is the lowest state found from 16 collinear starts. The list's distances and energies, per Mn, are from rougher runs with fewer k-points, on the structure relaxed from parallel spins. With the full k-points, and relaxed only where that promised a gain, this state lies 0.9 meV per Mn below parallel spins. Relaxing this order promised next to no gain, so its structure is the one to which the parallel start relaxed. The list leaves out further states, from −0.1 up.", "The electrons with a U may settle in several states, and this is the lowest that a search found in this cell."]}}